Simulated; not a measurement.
{"material": "Pnma TiSi(210) on Fm-3m ZrN(100)", "family": "joints between two conductors", "design": {"substrate": "ZrN", "film": "TiSi", "fit": 1}, "method": "One abrupt interface between two stoichiometric slabs in vacuum, at 0 K, with the film strained to the substrate. Indices are on the axes of each space group's standard setting. Each crystal was relaxed beforehand in r²SCAN+rVV10 in VASP. The learned potential PET-MAD ranked its faces and endings, and with D3 chose the arrangement, and but for magnetic metals and some other magnets set the film's thinning and inner displacements and each slab's far face, which DFT holds as they are. r²SCAN+rVV10 in our DFT code (PAW, 480 eV, dipole correction) relaxed up to 6 Å on each side of the interface, and the same atoms of each slab alone, for up to three pairs of endings. The values are those of the pair with the highest work of separation less the cost of its two cuts, which is the potential's less what the bare slabs gain in DFT.", "check_against_measurements": {"summary": "The works were compared with published values for 30 pairs. The 6 pairs of solid elements, whose values rest on estimated surface energies, were 0.27 J/m² off (root mean square), but the 24 of a metal on a carbide, nitride or boride, mostly measured as liquid drops and then raised by 28% (the median by which the solid metals' calculated surface energies exceed their liquids' measured surface tensions), were 1.3 J/m² too high on average, and their differences hardly beat predicting none (1.15 against 1.26 J/m²). The work functions of 41 faces, nearly all of elements, were 0.31 eV off, and 0.11 eV too low on average. Works between other compounds, and the distance, are unchecked. About a fifth of the library was added after this comparison: most of its magnets, ordered alloys and semimetals, every crystal of over 24 atoms, and those with Pr, Nd or a noble gas.", "properties": {"work of separation": {"bar": "missed, with an error in a change of 1.18 J/m², against a bar of 0.45 and 1.44 for predicting no change", "least_change_taken_as_resolved": "1.45 J/m²"}, "contact potential": {"bar": "missed, with an error in a change of 0.41 eV, against a bar of 0.30 and 0.82 for predicting no change", "least_change_taken_as_resolved": "0.45 eV"}}}, "warnings": ["Nothing tests how far the two crystals would react in time, or whether this interface could be grown. Other faces, endings or oxygen contents can give very different values."], "substrate": {"formula": "ZrN", "space_group": "Fm-3m", "lattice_lengths_A": [4.58, 4.58, 4.58], "face": "(100)", "cells_in_the_ending": 1, "outer_planes_before_relaxing": "ZrN, ZrN at 2.3 Å", "on_the_relaxed_bare_face": "each element's outermost atom lies at a depth of 0.0 Å for N and 0.2 Å for Zr", "bare_work_function_eV": 2.15}, "film": {"formula": "TiSi", "space_group": "Pnma", "lattice_lengths_A": [6.5, 3.627, 4.988], "face": "(210)", "cells_in_the_ending": 1, "outer_planes_before_relaxing": "Ti₂Si₂, Ti₂Si₂ at 0.7 Å, Ti₂Si₂ at 2.5 Å", "on_the_relaxed_bare_face": "each element's outermost atom lies at a depth of 0.0 Å for Si and 0.4 Å for Ti", "note": "The lattice lengths are the unstrained crystal's, and the bare levels the strained film's.", "bare_work_function_eV": 4.45}, "fit": "2 cells of TiSi(210) on 9 of ZrN(100), with [001] along [011], in 94.4 Å² and 188 atoms; the film is strained by −0.2% and −2.6% in the plane and +0.8% along its normal", "values": {"work_of_separation_J_per_m2": 1.77, "shortest_distance_across_A": 2.04, "contact_potential_eV": 2.3}, "standard_errors": {}, "definitions": {"work_of_separation_J_per_m2": "The energy to part the interface into two relaxed slabs, with the film still strained.", "shortest_distance_across_A": "The shortest distance between an atom of the substrate and one of the film.", "contact_potential_eV": "The film's work function less the substrate's, on the bare faces that join."}, "search": ["the learned potential PET-MAD, with D3's dispersion, relaxed 32 placings, and has a work of separation of 1.83 J/m² for this one", "ZrN ends, before relaxing and in one cell of its face, in ZrN, ZrN at 2.3 Å", "TiSi ends, before relaxing and in one cell of its face, in Ti₂Si₂, Ti₂Si₂ at 0.7 Å, Ti₂Si₂ at 2.5 Å"], "other_endings": [], "bonding": "shortest distance across 2.04 Å (Si–N, the film's atom first); contacts within 1.17 times their covalent radii and 0.7 Å of both atoms' shortest: Si–N 1.1 per nm² at 2.04 Å, Ti–N 2.1 per nm² at 2.34–2.62 Å, Si–Zr 7.4 per nm² at 2.65–3.25 Å, Ti–Zr 7.4 per nm² at 2.95–3.33 Å", "structure": {"cell_A": [[9.716, 0.0, 0.0], [0.0, 9.716, 0.0], [0.0, 0.0, 38.4]], "symbols": "Zr N Zr N Zr N Zr N Zr N Zr N Zr N Zr N Zr N Zr N Zr N Zr N Zr N Zr N Zr N Zr N Zr N Zr N Zr N Zr N Zr N Zr N Zr N Zr N Zr N Zr N Zr N Zr N Zr N Zr N Zr N Zr N Zr N Zr N Zr N Zr N Zr N Zr N Zr N Zr N Zr N Zr N Zr N Zr N Zr N Zr N Zr N Zr N Zr N Zr N Zr N Zr N Zr N Zr N Si Si Ti Ti Ti Ti Si Si Si Si Ti Ti Ti Ti Si Si Si Si Ti Ti Ti Ti Si Si Si Si Ti Ti Ti Ti Si Si Si Si Ti Ti Ti Ti Si Si Si Si Ti Ti Ti Ti Si Si Si Si Ti Ti Ti Ti Si Si Si Si Ti Ti Ti Ti Si Si Si Si Ti Ti Ti Ti Si Si Si Si Ti Ti Ti Ti Si Si", "substrate_atoms": 108, "positions_from_the_learned_potential_A": [[1.62, 1.62, 7.07], [0.0, 3.24, 6.87], [9.72, 9.71, 9.26], [1.62, 1.62, 9.22], [1.62, 1.62, 11.53], [3.24, -0.0, 11.53], [0.0, 0.0, 13.82], [1.62, 1.62, 13.82], [1.64, 1.62, 16.16], [0.01, 9.72, 16.15], [9.67, 9.69, 18.41], [1.59, 1.52, 18.51], [1.62, 4.86, 7.07], [0.0, 6.48, 6.87], [9.72, 3.24, 9.26], [1.62, 4.86, 9.22], [1.62, 4.86, 11.53], [3.24, 3.24, 11.53], [-0.0, 3.24, 13.82], [1.62, 4.86, 13.82], [1.63, 4.83, 16.1], [0.01, 3.23, 16.17], [9.68, 3.25, 18.46], [1.63, 4.91, 18.29], [1.62, 8.1, 7.07], [0.0, 0.0, 6.87], [9.72, 6.48, 9.26], [1.62, 8.1, 9.22], [1.62, 8.1, 11.53], [3.24, 6.48, 11.53], [-0.0, 6.48, 13.82], [1.62, 8.1, 13.82], [1.64, 8.11, 16.09], [0.01, 6.48, 16.15], [9.71, 6.56, 18.38], [1.66, 8.09, 18.24], [4.86, 1.62, 7.07], [3.24, 3.24, 6.87], [3.24, 9.71, 9.26], [4.86, 1.62, 9.22], [4.86, 1.62, 11.53], [6.48, -0.0, 11.53], [3.24, -0.0, 13.82], [4.86, 1.62, 13.82], [4.83, 1.63, 16.14], [3.25, 0.01, 16.21], [3.26, 0.03, 18.66], [4.85, 1.6, 18.35], [4.86, 4.86, 7.07], [3.24, 6.48, 6.87], [3.24, 3.24, 9.26], [4.86, 4.86, 9.22], [4.86, 4.86, 11.53], [6.48, 3.24, 11.53], [3.24, 3.24, 13.82], [4.86, 4.86, 13.82], [4.84, 4.85, 16.17], [3.24, 3.24, 16.24], [3.18, 3.28, 18.7], [4.84, 4.92, 18.53], [4.86, 8.1, 7.07], [3.24, 0.0, 6.87], [3.24, 6.48, 9.26], [4.86, 8.1, 9.22], [4.86, 8.1, 11.53], [6.48, 6.48, 11.53], [3.24, 6.48, 13.82], [4.86, 8.1, 13.82], [4.85, 8.1, 16.11], [3.25, 6.47, 16.19], [3.17, 6.48, 18.48], [4.88, 8.1, 18.31], [8.1, 1.62, 7.07], [6.48, 3.24, 6.87], [6.48, 9.71, 9.26], [8.1, 1.62, 9.22], [8.1, 1.62, 11.53], [9.72, -0.0, 11.53], [6.48, -0.0, 13.82], [8.1, 1.62, 13.82], [8.1, 1.63, 16.08], [6.47, 0.0, 16.16], [6.54, 9.68, 18.41], [8.09, 1.62, 18.28], [8.1, 4.86, 7.07], [6.48, 6.48, 6.87], [6.48, 3.24, 9.26], [8.1, 4.86, 9.22], [8.1, 4.86, 11.53], [9.72, 3.24, 11.53], [6.48, 3.24, 13.82], [8.1, 4.86, 13.82], [8.1, 4.85, 16.09], [6.46, 3.24, 16.18], [6.51, 3.21, 18.48], [8.1, 4.86, 18.3], [8.1, 8.1, 7.07], [6.48, 0.0, 6.87], [6.48, 6.48, 9.26], [8.1, 8.1, 9.22], [8.1, 8.1, 11.53], [9.72, 6.48, 11.53], [6.48, 6.48, 13.82], [8.1, 8.1, 13.82], [8.08, 8.09, 16.06], [6.46, 6.47, 16.18], [6.56, 6.44, 18.45], [8.07, 8.1, 18.28], [2.54, 5.92, 31.53], [3.53, 1.06, 31.53], [3.64, 3.55, 31.09], [2.43, 8.41, 31.09], [0.03, 6.47, 30.63], [1.18, 1.61, 30.63], [1.16, 4.18, 30.76], [0.04, 9.03, 30.76], [2.48, 3.26, 28.91], [3.59, 8.11, 28.92], [3.6, 0.94, 28.84], [2.47, 5.8, 28.84], [0.0, 3.86, 28.29], [1.2, 8.72, 28.29], [1.08, 1.54, 28.12], [0.13, 6.4, 28.12], [2.52, 0.61, 26.51], [3.55, 5.47, 26.51], [3.61, 8.01, 26.37], [2.46, 3.16, 26.37], [0.02, 1.2, 25.85], [1.19, 6.06, 25.85], [1.11, 8.61, 25.72], [0.1, 3.75, 25.74], [2.56, 7.69, 24.08], [3.53, 2.82, 24.15], [3.64, 5.35, 23.92], [2.43, 0.51, 23.93], [0.03, 8.28, 23.4], [1.2, 3.41, 23.46], [1.18, 5.97, 23.34], [0.08, 1.1, 23.24], [2.55, 5.07, 21.48], [3.55, 0.13, 21.54], [3.55, 2.7, 21.72], [2.52, 7.57, 21.55], [9.71, 5.66, 21.23], [1.28, 0.94, 20.92], [1.09, 3.39, 20.93], [0.17, 8.17, 20.83], [7.4, 5.92, 31.53], [8.38, 1.06, 31.53], [8.5, 3.55, 31.09], [7.28, 8.41, 31.09], [4.89, 6.47, 30.63], [6.04, 1.61, 30.63], [6.02, 4.18, 30.76], [4.9, 9.03, 30.76], [7.34, 3.26, 28.91], [8.45, 8.11, 28.92], [8.46, 0.94, 28.84], [7.33, 5.8, 28.84], [4.86, 3.86, 28.29], [6.06, 8.72, 28.29], [5.94, 1.54, 28.12], [4.99, 6.4, 28.12], [7.38, 0.61, 26.51], [8.41, 5.47, 26.51], [8.47, 8.01, 26.37], [7.31, 3.16, 26.37], [4.88, 1.2, 25.85], [6.05, 6.06, 25.85], [5.97, 8.61, 25.68], [4.96, 3.76, 25.76], [7.38, 7.66, 24.05], [8.41, 2.8, 24.11], [8.48, 5.35, 23.93], [7.32, 0.48, 23.91], [4.88, 8.26, 23.31], [6.06, 3.43, 23.5], [5.97, 5.97, 23.19], [4.91, 1.09, 23.34], [7.34, 5.02, 21.46], [8.42, 0.21, 21.41], [8.46, 2.73, 21.61], [7.28, 7.61, 21.49], [4.88, 5.4, 20.78], [5.98, 0.68, 21.18], [5.96, 3.14, 21.06], [4.95, 8.03, 20.35]], "relaxed_positions_A": [[1.62, 1.62, 7.07], [0.0, 3.24, 6.87], [9.72, 9.71, 9.26], [1.62, 1.62, 9.22], [1.62, 1.62, 11.53], [3.24, 0.0, 11.53], [0.0, 0.0, 13.82], [1.62, 1.62, 13.82], [1.64, 1.61, 16.13], [0.0, 9.72, 16.16], [9.69, 9.69, 18.41], [1.6, 1.54, 18.45], [1.62, 4.86, 7.07], [0.0, 6.48, 6.87], [9.72, 3.24, 9.26], [1.62, 4.86, 9.22], [1.62, 4.86, 11.53], [3.24, 3.24, 11.53], [0.0, 3.24, 13.82], [1.62, 4.86, 13.82], [1.62, 4.85, 16.1], [0.01, 3.24, 16.17], [9.69, 3.25, 18.45], [1.65, 4.9, 18.27], [1.62, 8.1, 7.07], [0.0, 0.0, 6.87], [9.72, 6.48, 9.26], [1.62, 8.1, 9.22], [1.62, 8.1, 11.53], [3.24, 6.48, 11.53], [0.0, 6.48, 13.82], [1.62, 8.1, 13.82], [1.66, 8.11, 16.09], [0.0, 6.48, 16.15], [9.71, 6.56, 18.43], [1.67, 8.11, 18.24], [4.86, 1.62, 7.07], [3.24, 3.24, 6.87], [3.24, 9.71, 9.26], [4.86, 1.62, 9.22], [4.86, 1.62, 11.53], [6.48, 0.0, 11.53], [3.24, 0.0, 13.82], [4.86, 1.62, 13.82], [4.83, 1.61, 16.12], [3.24, 0.01, 16.18], [3.26, 0.03, 18.71], [4.84, 1.62, 18.32], [4.86, 4.86, 7.07], [3.24, 6.48, 6.87], [3.24, 3.24, 9.26], [4.86, 4.86, 9.22], [4.86, 4.86, 11.53], [6.48, 3.24, 11.53], [3.24, 3.24, 13.82], [4.86, 4.86, 13.82], [4.84, 4.86, 16.16], [3.23, 3.24, 16.23], [3.17, 3.26, 18.64], [4.84, 4.91, 18.48], [4.86, 8.1, 7.07], [3.24, 0.0, 6.87], [3.24, 6.48, 9.26], [4.86, 8.1, 9.22], [4.86, 8.1, 11.53], [6.48, 6.48, 11.53], [3.24, 6.48, 13.82], [4.86, 8.1, 13.82], [4.84, 8.11, 16.1], [3.24, 6.47, 16.17], [3.17, 6.48, 18.48], [4.87, 8.09, 18.31], [8.1, 1.62, 7.07], [6.48, 3.24, 6.87], [6.48, 9.71, 9.26], [8.1, 1.62, 9.22], [8.1, 1.62, 11.53], [9.72, 0.0, 11.53], [6.48, 0.0, 13.82], [8.1, 1.62, 13.82], [8.09, 1.64, 16.08], [6.47, 0.01, 16.16], [6.54, 9.69, 18.42], [8.08, 1.62, 18.28], [8.1, 4.86, 7.07], [6.48, 6.48, 6.87], [6.48, 3.24, 9.26], [8.1, 4.86, 9.22], [8.1, 4.86, 11.53], [9.72, 3.24, 11.53], [6.48, 3.24, 13.82], [8.1, 4.86, 13.82], [8.1, 4.85, 16.08], [6.46, 3.23, 16.17], [6.47, 3.23, 18.45], [8.09, 4.85, 18.31], [8.1, 8.1, 7.07], [6.48, 0.0, 6.87], [6.48, 6.48, 9.26], [8.1, 8.1, 9.22], [8.1, 8.1, 11.53], [9.72, 6.48, 11.53], [6.48, 6.48, 13.82], [8.1, 8.1, 13.82], [8.08, 8.09, 16.07], [6.47, 6.47, 16.17], [6.55, 6.44, 18.45], [8.06, 8.1, 18.27], [2.55, 5.95, 31.56], [3.54, 1.09, 31.56], [3.65, 3.58, 31.12], [2.44, 8.44, 31.12], [0.04, 6.5, 30.66], [1.19, 1.64, 30.65], [1.17, 4.21, 30.78], [0.05, 9.06, 30.79], [2.49, 3.29, 28.94], [3.6, 8.14, 28.94], [3.61, 0.97, 28.87], [2.48, 5.83, 28.87], [0.01, 3.89, 28.32], [1.21, 8.75, 28.32], [1.09, 1.57, 28.15], [0.14, 6.43, 28.15], [2.53, 0.64, 26.53], [3.56, 5.5, 26.54], [3.62, 8.04, 26.4], [2.46, 3.19, 26.4], [0.03, 1.23, 25.88], [1.2, 6.09, 25.88], [1.12, 8.64, 25.73], [0.11, 3.78, 25.75], [2.57, 7.69, 24.11], [3.55, 2.82, 24.16], [3.65, 5.36, 23.94], [2.44, 0.51, 23.94], [0.04, 8.28, 23.41], [1.21, 3.4, 23.46], [1.19, 5.97, 23.36], [0.08, 1.1, 23.26], [2.54, 5.06, 21.49], [3.59, 0.12, 21.55], [3.57, 2.69, 21.7], [2.52, 7.56, 21.57], [9.7, 5.65, 21.27], [1.29, 0.92, 20.97], [1.09, 3.38, 20.91], [0.19, 8.14, 20.8], [7.41, 5.95, 31.56], [8.39, 1.09, 31.56], [8.51, 3.58, 31.12], [7.29, 8.44, 31.12], [4.9, 6.5, 30.66], [6.05, 1.64, 30.65], [6.03, 4.21, 30.78], [4.91, 9.06, 30.79], [7.35, 3.29, 28.94], [8.45, 8.14, 28.94], [8.47, 0.97, 28.87], [7.34, 5.83, 28.87], [4.87, 3.89, 28.32], [6.07, 8.75, 28.32], [5.95, 1.57, 28.15], [5.0, 6.43, 28.15], [7.39, 0.64, 26.53], [8.41, 5.5, 26.54], [8.48, 8.04, 26.4], [7.32, 3.19, 26.4], [4.89, 1.23, 25.88], [6.06, 6.09, 25.88], [5.97, 8.63, 25.69], [4.97, 3.78, 25.77], [7.4, 7.66, 24.06], [8.41, 2.81, 24.13], [8.5, 5.36, 23.92], [7.33, 0.49, 23.92], [4.89, 8.25, 23.32], [6.06, 3.41, 23.52], [5.98, 5.95, 23.18], [4.91, 1.08, 23.36], [7.33, 5.0, 21.41], [8.47, 0.18, 21.41], [8.48, 2.72, 21.62], [7.3, 7.6, 21.47], [4.87, 5.38, 20.77], [6.03, 0.64, 21.25], [5.97, 3.1, 21.06], [4.95, 8.07, 20.35]], "largest_force_eV_per_A": 0.029}, "run_times": ["structure search with the learned potential PET-MAD and D3 (188 atoms): 305 s on 16 vCPUs (AMD EPYC).", "r²SCAN+rVV10 relaxation of a slab in our DFT code, 3 runs (80 to 188 atoms): 84 to 384 s each on 16 vCPUs (Intel Xeon).", "r²SCAN+rVV10 single point of a slab in our DFT code (188 atoms): 196 s on 60 vCPUs (Intel Xeon).", "r²SCAN+rVV10 single point of a slab in our DFT code, 2 runs (80 to 108 atoms): 62 to 96 s each on 16 vCPUs (AMD EPYC, Intel Xeon)."]}